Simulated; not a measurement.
{"title": "Diffusion of W through Ag, by vacancies", "series": ["Guests in Ag, on the host's site", "W in elemental metals, on the host's site"], "method": "Plane-wave PAW DFT in our DFT code, in a neutral periodic cell of the ideal crystal, of fixed size, at 0 K, with no zero-point energy or spin–orbit coupling. The learned potential PET-MAD-S 1.6 proposed starting structures, and gives none of the values. r²SCAN relaxed them with quicker settings: a 2×2×2 k-mesh, a smearing of 0.2 eV, coarser grids, larger cores for a host's late metals, and plane waves that fade out around 390 eV. r²SCAN's energies are single points at those structures, on a 6×6×6 mesh (interpolated from a coarser one) with that cutoff at 450 eV and a search for lower electronic and magnetic states, and are extrapolated from a smearing of 0.1 eV to none. PBEsol, RPBE and optB86b-vdW gave single points on the coarse mesh, with spin only where r²SCAN has moments and with those structures stretched to each one's own lattice, and take r²SCAN's correction for the mesh.", "search": "The potential found 3 forms and tried 28 paths between them. r²SCAN then made 4 relaxations, screened the saddles that could matter by single points, and made 2 climbing-image elastic bands, from bent starts. No saddle's vibrations were calculated. The search allows one vacancy, within 5.3 Å of the guest, and at most one host atom on a wrong site, so it leaves out clusters of vacancies. This is diffusion through the perfect lattice, while in a real film grain boundaries are often much faster.", "definitions": "The migration barrier is the highest saddle of the lowest path found on which the guest can travel without end, over the defect's lowest form. The pair has to travel as a whole, so the vacancy must also get round the guest, or leave it and come back. A binding energy is positive where the two attract. The activation energies are the highest saddle over the lone guest on its site, with and without the cost of making the vacancy, and hold at low temperature while few guests are paired. But where a vacancy costs less than the binding energy, most guests on these sites are paired in equilibrium, so the one with equilibrium vacancies counts from the pair, and equals the migration barrier. Clusters aren't allowed for. A guest that prefers another sort of site has to pay that difference too. A removed host atom joins the host. A relaxation volume is by how much the defect would swell a free crystal, and directions are on the conventional cell's three axes.", "known_errors": "Against measurements, the main method's activation energies were 7% off on average (0.23 eV, and at worst 32% too low, for Pt in Pt) for self-diffusion in 9 metals, and 6% off on average (0.22 eV, and at worst 17% too high, for Al in Zr) for 14 solutes in Ni, W, Ti and Zr. Differences between guests in one host were off by 0.28 eV, which is 74% of their mean size, and 10 of the 11 over 0.3 eV had the right sign. That misses our mark for the differences. The barrier wasn't checked apart from the other terms. In tests, a final mesh 1.6 times as dense moved 9 barriers by 0.01 eV on average (0.4% of their size, and 0.03 eV at most), and 21 vacancies' formation energies by 0.03 eV on average (1.4% of their size, and 0.13 eV at most). Cells of twice the size moved 14 barriers by 0.09 eV on average (3.0% of their size, and 0.39 eV at most), and 12 vacancies' formation energies by 0.07 eV on average (2.3% of their size, and 0.29 eV at most). VASP in our DFT code's place moved 7 barriers by 0.01 eV on average (0.3% of their size, and 0.02 eV at most), and 4 vacancies' formation energies by 0.01 eV on average (0.3% of their size, and 0.02 eV at most). The search can miss a lower path or form. Of 53 routes that a test searched again, twice as hard and with other potentials, 4 ended with a saddle or a resting form over 0.1 eV lower, and 2 with one that much higher, by up to 23% of the barrier. Binding energies are less sure in proportion. The denser mesh moved 7 of them by 0.03 eV on average (9% of their size, and 0.06 eV at most), and the larger cells moved 10 by 0.04 eV (10%, and 0.14 eV at most).", "host": {"name": "Ag", "structure": "face-centred cubic", "space_group": "Fm-3m (225)", "r²SCAN lattice constants, Å": [4.105, 4.105, 4.105], "r²SCAN bulk modulus, GPa": 104, "supercell": "108 sites, at least 12.31 Å from their images"}, "values": {"migration barrier, eV": {"r²SCAN": 1.09, "PBEsol": 1.4, "RPBE": 1.12, "optB86b-vdW": 1.28}, "vacancy's formation energy, eV": {"r²SCAN": 0.84, "PBEsol": 0.99, "RPBE": 0.64, "optB86b-vdW": 0.95}, "activation energy with equilibrium vacancies, eV": {"r²SCAN": 1.91, "PBEsol": 2.4, "RPBE": 1.73, "optB86b-vdW": 2.21}, "binding energy of the lowest pair, eV": {"r²SCAN": 0.02, "PBEsol": -0.01, "RPBE": 0.02, "optB86b-vdW": 0.01}, "activation energy at a fixed concentration of vacancies, eV": {"r²SCAN": 1.07, "PBEsol": 1.41, "RPBE": 1.09, "optB86b-vdW": 1.26}, "r²SCAN binding energy of a pair 5.03 Å apart, eV": 0.01, "the path's highest hop that moves the guest": {"in which": "the guest moves 2.87 Å", "its top over the lowest pair, eV": {"r²SCAN": 1.09, "PBEsol": 1.4, "RPBE": 1.12, "optB86b-vdW": 1.28}}, "directions": "That barrier is for travel in all three dimensions.", "agreement": "r²SCAN, PBEsol, RPBE and optB86b-vdW put the migration barrier from 1.09 to 1.40 eV, a spread of 28% of r²SCAN's value."}, "rates": {"about": "Each is log₁₀ of a rate in s⁻¹, as ν exp(−E/kT) with that functional's energy. ν is 1.7 THz, the frequency in a sine-shaped well of the limiting hop's r²SCAN height, length and mass. That leaves out the entropy and the number of equivalent hops, which can add two or more decades, and an error of 0.1 eV is 0.75 decades at 400 °C.", "one pair's passages over the highest saddle": {"100 °C": {"r²SCAN": -2.5, "PBEsol": -6.7, "RPBE": -2.9, "optB86b-vdW": -5.0}, "400 °C": {"r²SCAN": 4.0, "PBEsol": 1.8, "RPBE": 3.9, "optB86b-vdW": 2.7}, "800 °C": {"r²SCAN": 7.1, "PBEsol": 5.7, "RPBE": 7.0, "optB86b-vdW": 6.2}}, "one guest atom's, with equilibrium vacancies": {"100 °C": {"r²SCAN": -13.6, "PBEsol": -20.2, "RPBE": -11.1, "optB86b-vdW": -17.6}, "400 °C": {"r²SCAN": -2.1, "PBEsol": -5.7, "RPBE": -0.7, "optB86b-vdW": -4.3}, "800 °C": {"r²SCAN": 3.2, "PBEsol": 1.0, "RPBE": 4.1, "optB86b-vdW": 1.9}}}, "the lowest form, in r²SCAN": {"form": "The guest is on a site of Ag, 0.01 Å from its centre. Empty site: Ag (4.1 Å from the guest).", "guest's nearest atoms' distances, Å": {"Ag": [2.88, 2.88, 2.88, 2.88, 2.88, 2.88, 2.89, 2.89, 2.89, 2.89, 2.89, 2.89]}, "guest's Bader charge, e": 0.6, "guest's Bader volume, Å³": 18.0, "guest's moment, μB": 2.28, "relaxation volume, Å³": -5.5, "guest's moment in the other methods, μB": {"PBEsol": 0.6, "RPBE": 2.12, "optB86b-vdW": 1.14}, "atoms around the guest (x y z from it, Å)": "Ag 2.02 -2.06 0.00; Ag 0.00 -2.06 -2.02; Ag -2.02 -2.06 0.00; Ag 0.00 -2.06 2.02; Ag 2.04 0.00 -2.04; Ag -2.04 0.00 -2.04; Ag 2.04 0.00 2.04; Ag -2.04 0.00 2.04; Ag 0.00 2.05 -2.04; Ag 2.04 2.05 0.00; Ag -2.04 2.05 0.00; Ag 0.00 2.05 2.04"}, "the highest saddle, in r²SCAN": {"on a hop in which": "the guest moves 2.87 Å", "guest's nearest atoms' distances, Å": {"Ag": [2.7, 2.7, 2.71, 2.71, 3.06, 3.06, 3.08, 3.08]}, "guest's Bader charge, e": 0.56, "guest's Bader volume, Å³": 22.5, "guest's moment, μB": 2.9, "relaxation volume, Å³": -2.6, "guest's moment in the other methods, μB": {"PBEsol": 1.8, "RPBE": 2.84, "optB86b-vdW": 2.13}, "atoms around the guest (x y z from it, Å)": "Ag 1.05 -1.05 2.26; Ag 1.05 -1.05 -2.26; Ag -1.06 1.06 2.25; Ag -1.06 1.06 -2.25; Ag 0.93 -2.92 0.00; Ag 2.92 -0.93 0.00; Ag -0.94 2.93 0.00; Ag -2.93 0.94 0.00"}, "path": {"about": "Energies here are r²SCAN's with the quicker settings, over form A, which is the lowest with the final ones. These hops can be repeated without end, and each round advances the guest by 1.45 Å along [1 0 1] on average.", "forms": {"A": {"energy, eV": 0.0, "form": "The guest is on a site of Ag, 0.01 Å from its centre. Empty site: Ag (4.1 Å from the guest)."}, "B": {"energy, eV": 0.18, "form": "The guest is on a site of Ag, 0.01 Å from its centre. Empty site: Ag (2.9 Å from the guest)."}}, "hops": [{"from": "A", "to": "B", "in which": "an atom of Ag moves 2.83 Å", "top, eV": 0.67}, {"from": "B", "to": "B", "in which": "the guest moves 2.87 Å", "top, eV": 1.09}, {"from": "B", "to": "A", "in which": "an atom of Ag moves 2.83 Å", "top, eV": 0.67}]}, "run_times": ["r²SCAN relaxation of the perfect supercell, in our DFT code (108 atoms): 87 s on 16 vCPUs (AMD EPYC).", "r²SCAN single points at the full cutoff, on the fine mesh with a search for lower electronic states, and on the coarse mesh, in our DFT code, 6 runs (107 to 108 atoms): 34 to 44 s each on one H100.", "single points in PBEsol, RPBE, optB86b-vdW, in our DFT code, 4 runs (107 to 108 atoms): 11 to 92 s each on one H100.", "relaxations of a reference crystal or molecule in each functional, in our DFT code, 4 runs (1 atoms): 5 to 16 s each on 8 vCPUs (AMD EPYC, Intel Xeon).", "a search for forms and paths with the learned potential PET-MAD-S 1.6, which only proposes structures (107 atoms): 558 s on 8 vCPUs (AMD EPYC).", "a stretch of the search for the lowest path, which is many r²SCAN relaxations and elastic bands, in our DFT code (107 atoms): 103 s on one H100.", "a search for single sites' forms with the learned potential PET-MAD-S 1.6, which only proposes structures, 2 runs (107 to 108 atoms): 112 to 145 s each on 4 vCPUs (AMD EPYC, Intel Xeon).", "r²SCAN relaxations of one site, in our DFT code, 2 runs (107 to 108 atoms): 76 to 593 s each on 8 vCPUs (AMD EPYC, AMD EPYC 9755)."]}